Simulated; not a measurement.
{"formula": "Li4TlSbO6", "space_group": "C2", "property": "band gap", "method": {"name": "HSE06, without phonons or spin–orbit coupling, but for the values that name the coupling", "program": "dft", "known_error": "In our tests on 31 oxides and halides of Zn, Cd, Ga, In, Ge, Sn or Sb, HSE06's gap was nearly always narrower than the measured one, by 0.55 eV on average."}, "notes": ["HSE06's band edges were sought on its k-mesh, at points where the ground state's bands lie at or near their edges, and where its own levels pointed to a narrower gap. So a place that symmetry doesn't fix is usually taken from those bands, and is only rough.", "The change that spin–orbit coupling makes to the gap is from HSE06 made self-consistent with it.", "Coordinates of k are in the reciprocal axes of the conventional cell."], "structure": {"cell": {"a": 5.392, "b": 9.462, "c": 5.231, "beta": 109.32}, "sites": [["Li", "2a", 0, 0, 0], ["Li", "2a", 0, 0.3053, 0], ["Li", "2a", 0, 0.6738, 0], ["Li", "2b", 0, 0.8246, 0.5], ["Tl", "2b", 0, 0.4899, 0.5], ["Sb", "2b", 0, 0.158, 0.5], ["O", "4c", 0.2216, 0.0088, 0.7394], ["O", "4c", 0.2275, 0.1615, 0.2671], ["O", "4c", 0.2284, 0.3066, 0.7398]], "relaxed_in": "r²SCAN", "starting_structure": "a calculated one from the Open Quantum Materials Database"}, "values": {"band_gap_eV": 3.65, "gap_type": "indirect", "valence_top_at": "near k = (0.46, 0, −0.59)", "conduction_bottom_at": "Γ", "least_direct_gap_eV": 3.83, "least_direct_gap_at": "Γ", "band_gap_with_spin_orbit_eV": 3.64, "least_direct_gap_with_spin_orbit_eV": 3.81}, "ground_state": {"method": "r²SCAN", "program": "dft", "energy_above_hull_meV_per_atom": 22, "band_gap_eV": 2.68, "band_gap_with_spin_orbit_eV": 2.67, "magnetic_order": "none"}, "run_times": {"this_property": ["HSE06 single point with band energies, 2 runs (12 atoms): 6 s (30 k-points, bands at 1 k-point) and 27 s (80 k-points, bands at 4 k-points) on 16 vCPUs.", "HSE06+SOC single point with band energies (12 atoms, 30 k-points, bands at 1 k-point): 25 s on 16 vCPUs (AMD EPYC).", "Together these used 15 vCPU-minutes."]}}